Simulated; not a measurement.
{"formula": "Ag2MoO2F4", "space_group": "C2/m", "property": "dielectric response", "method": {"name": "r²SCAN perturbation theory for the field, and r²SCAN+rVV10 finite displacements for the vibrations, at 0 K", "program": "dft", "known_error": "In our tests against measurements, in r²SCAN, electronic permittivities under 5, in transition metals' compounds, were typically 10% off (4 crystals), but no tested crystal was molecular or hydrogen-bonded."}, "notes": ["In our tests on crystals that have gaps under 1.5 eV and no Pb or Bi, the electronic permittivity was up to 40% off.", "The indices and the reflectance, at normal incidence, hold well below the gap and above the vibrations, and the polarisability is by Clausius and Mossotti's relation. A single permittivity is a mean over directions, and the single index and the reflectance follow from the mean electronic permittivity. The principal indices are listed lowest first, and the birefringence is their spread.", "Tensors have x along a and y in the plane of a and b, and a Born tensor is that of the atom at its site's listed position, with a row for each direction of the field.", "The listed frequencies are harmonic, at Γ and transverse, with each degenerate set given once, and a negative one is imaginary. Stability away from Γ wasn't calculated.", "The remaining notes are on the crystal's structure and ground state.", "r²SCAN+rVV10 puts Cu's and Ag's filled d levels too high, so such a compound's gap is typically 1 to 2 eV too narrow, and can close."], "caution": "Some of these results are doubtful; see the notes after them.", "values": {"static_permittivity": null, "electronic_permittivity": 4.39, "ionic_permittivity": null, "refractive_index": 2.1, "principal_refractive_indices": [1.817, 2.003, 2.422], "birefringence": 0.605, "reflectance_below_the_gap": 0.125, "electronic_polarisability_Å3_per_formula_unit": 15.0, "static_permittivity_tensor": null, "electronic_permittivity_tensor": [[4.3, 0, 1.25], [0, 4.01, 0], [1.25, 0, 4.87]], "born_charges_e": [{"site": "Ag", "mean": 1.43, "tensor": [[1.36, 0, 0.13], [0, 1.47, 0], [0.25, 0, 1.46]]}, {"site": "Mo", "mean": 6.35, "tensor": [[6.23, 0, 1.47], [0, 5.85, 0], [1.33, 0, 6.96]]}, {"site": "O", "mean": -2.13, "tensor": [[-2.2, 0, -1.59], [0, -1.35, 0], [-1.67, 0, -2.82]]}, {"site": "F", "mean": -1.24, "tensor": [[-1.14, -0.53, 0.36], [-0.62, -1.52, 0.51], [0.38, 0.41, -1.06]]}], "infrared_active_frequencies_cm-1": [-92, 47, 73, 154, 177, 178, 209, 228, 318, 542, 564, 733], "permittivity_that_each_adds": null, "other_optical_frequencies_cm-1": [-86, 33, 58, 78, 79, 120, 270, 336, 350, 507, 584, 866], "highest_polar_longitudinal_frequency_cm-1": 862}, "structure": {"cell": {"a": 9.62, "b": 5.36, "c": 4.677, "beta": 101.08}, "sites": [["Ag", "4i", 0.3378, 0, 0.6474], ["Mo", "2a", 0, 0, 0], ["O", "4i", 0.1454, 0, 0.304], ["F", "8j", 0.0916, 0.2573, 0.8193]], "relaxed_in": "r²SCAN+rVV10", "starting_structure": "a calculated one from the Alexandria database"}, "ground_state": {"method": "r²SCAN+rVV10", "program": "dft", "energy_above_hull_meV_per_atom": 109, "magnetic_order": "none"}, "notes_on_the_results": {"notes": ["The least direct gap is only 1.17 eV in r²SCAN+rVV10, whose gaps are usually too narrow, so the electronic permittivity and the figures that grow with it may be too large. In our tests r²SCAN's ε∞ was 7% above measurement in GaAs, but 29% in Cu₂O, whose band edge has d states.", "The static permittivity is too unsure to count as a result. A vibration at Γ is imaginary, at 92i cm⁻¹, so in r²SCAN+rVV10 the crystal would distort, unless zero-point motion or heat holds it. The ions' response holds only at a minimum. Moving the atoms along the vibration at 92i cm⁻¹ would lower the space group to C2. From the electrons and the real vibrations alone, the static permittivity would be 12.6 along b, and from 9.93 to 15.8 in the plane of a and c, with a mean of 12.8. That leaves out a polar vibration that came out imaginary or at zero, so a real crystal's value may be far higher for a field along that vibration's dipole.", "The lowest optical vibration's kinetic energy is 78% O and 12% Ag, and the highest one's 97% O.", "The structure's symmetry forbids piezoelectricity.", "The remaining notes are on the crystal's structure and ground state.", "The crystal's relaxation moved far from the starting structure."]}, "run_times": {"this_property": ["r²SCAN+rVV10 finite-difference Γ-point phonons with their ground state (9 atoms, 216 k-points): 62 s on 16 vCPUs (Intel Xeon).", "r²SCAN DFPT permittivity and Born charges with their ground state (9 atoms, 216 k-points, further k-points of its own for the field's response): 13 s on 16 vCPUs (AMD EPYC).", "Together these used 20 vCPU-minutes."]}}